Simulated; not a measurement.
{"formula": "CsCl", "space_group": "Fm-3m", "property": "phonon spectrum", "method": {"name": "harmonic phonons by finite displacements in r²SCAN+rVV10", "program": "The DFT code for the forces and phonopy 4.13 for the interpolation, with our own scripts for the force constants and sums", "known_error": "In our tests of r²SCAN on insulators without moments, the highest optical frequency at Γ, without any longitudinal shift, was typically 1.3% from the measured one (91 crystals) and the entropy at 298 K 1.2% (62), with nine in ten within about 6 and 4%, but one soft polar mode was 30% too low."}, "notes": ["The force constants are from frozen waves at 11 distinct wavevectors, on a superlattice that is at least 23 Å across.", "The LO–TO splitting is from Born charges and ε∞ found by perturbation theory with r²SCAN.", "The optical frequencies at Γ are without the shift of the longitudinal modes.", "The sums over the modes are given whether or not the crystal survives to each temperature, and leave out anharmonicity and thermal expansion.", "An instability between the calculated wavevectors could be missed, as could a weak one to a uniform strain.", "The Debye temperature is that of a Debye spectrum with the same mean frequency, and can lie far from the usual one, which rests on the sound waves.", "The dispersion's lines are in the reciprocal axes of the conventional cell, and run from Γ up to the wave that doubles the primitive cell. A point with * is interpolated, which is least sure for the lowest branches, and can make a real mode imaginary. At ζ = 0 the longitudinal modes have their shift for that direction.", "The remaining notes are on the crystal's structure and ground state.", "A real form can lie above another if it is made at high pressure or temperature. DFT can also misrank two forms, as r²SCAN puts rutile above anatase, and hcp Co above bcc.", "The gap of a halide in r²SCAN+rVV10 is typically 25 to 35% too narrow, by our tests."], "values": {"has_imaginary_modes": false, "highest_frequency_cm-1": 161, "optical_frequencies_at_gamma_cm-1": [110, 110, 110], "highest_longitudinal_frequency_at_gamma_cm-1": 161, "frequencies_at_zone_boundary_cm-1": {"X": [24, 24, 52, 112, 112, 116], "L": [53, 53, 77, 108, 108, 139]}, "dispersion_cm-1": {"(ζ, 0, 0)": {"ζ = 0": [0, 0, 0, 110, 110, 161], "ζ = 1/4*": [10, 10, 39, 110, 110, 154], "ζ = 1/2": [18, 18, 66, 111, 111, 134], "ζ = 3/4*": [23, 23, 65, 112, 112, 118], "ζ = 1": [24, 24, 52, 112, 112, 116]}, "(ζ, ζ, 0)": {"ζ = 0": [0, 0, 0, 110, 110, 161], "ζ = 1/4": [15, 36, 44, 109, 111, 152], "ζ = 1/2": [32, 53, 69, 107, 113, 133], "ζ = 3/4": [41, 46, 54, 110, 115, 119], "ζ = 1": [24, 24, 52, 112, 112, 116]}, "(ζ, ζ, ζ)": {"ζ = 0": [0, 0, 0, 110, 110, 161], "ζ = 1/8*": [20, 20, 25, 110, 110, 158], "ζ = 1/4*": [37, 37, 49, 109, 109, 151], "ζ = 3/8*": [49, 49, 68, 108, 108, 143], "ζ = 1/2": [53, 53, 77, 108, 108, 139]}}, "density_of_states": {"bin_width_cm-1": 10, "percent_of_modes": [0, 2, 5, 9, 13, 11, 10, 1, 0, 0, 13, 23, 6, 5, 2, 1, 0]}, "mean_frequency_cm-1": 82, "mean_frequency_by_element_cm-1": {"Cs": 55, "Cl": 109}, "debye_temperature_of_the_mean_frequency_K": 158, "widest_gap_cm-1": 30, "branch_groups": [{"branches": 3, "range_cm-1": [0, 77], "kinetic_energy_percent": {"Cs": 89, "Cl": 11}}, {"branches": 3, "range_cm-1": [107, 161], "kinetic_energy_percent": {"Cl": 89, "Cs": 11}}], "zero_point_energy_meV_per_atom": 15.3, "vibrational_free_energy_meV_per_atom": {"50 K": 13, "100 K": 3, "200 K": -33, "298 K": -81, "600 K": -272, "1000 K": -586}, "vibrational_entropy_J_per_K_mol_atoms": {"50 K": 12.4, "100 K": 25.7, "200 K": 41.8, "298 K": 51.5, "600 K": 68.8, "1000 K": 81.6}, "isochoric_heat_capacity_J_per_K_mol_atoms": {"50 K": 15.9, "100 K": 21.8, "200 K": 24.1, "298 K": 24.6, "600 K": 24.8, "1000 K": 24.9}, "isochoric_specific_heat_at_298_K_J_per_g_K": 0.292, "mean_on_site_force_constant_N_per_m": {"Cs": 29, "Cl": 26}, "rms_displacement_along_one_axis_at_298_K_Å": {"Cs": 0.187, "Cl": 0.194}, "rms_displacement_along_one_axis_at_0_K_Å": {"Cs": 0.053, "Cl": 0.072}}, "measured": ["Measured on CsCl (Pm-3m): Debye temperature 166 K.", "Measured on CsCl (CsCl type, Pm-3m): Debye temperature 159.6 K (293 K, from elastic constants, Hill average from single-crystal constants).", "Measured on CsCl (CsCl structure, Pm-3m): Debye temperature 174 K (calorimetric, near 0 K, low-temperature specific heat).", "Measured on CsCl (Pm-3m): heat capacity 52.48 J/(mol K) (300 K).", "Measured on CsCl (Pm-3m): heat capacity 52.48 J/(mol K), or 26.24 J/(K·mol of atoms) (300 K).", "Measured on CsCl (alpha): heat capacity 52.442 J/(mol K) (298.15 K).", "Measured on CsCl (Pm-3m): highest zone-centre phonon 101 cm⁻¹ (film, far-infrared transmission).", "Measured on CsCl (Pm-3m): standard entropy 101.17 J/(mol K) (298 K).", "Measured on CsCl (cubic, Pm-3m): standard entropy 101.2 J/(mol K) (298 K).", "Measured on CsCl (Pm-3m): standard entropy 97.5 J/(mol K), or 48.8 J/(K·mol of atoms) (298.15 K).", "Measured on CsCl (CsCl type, Pm-3m): zone-centre LO phonon 161 cm⁻¹.", "Measured on CsCl (CsCl type, Pm-3m): zone-centre LO phonon 165 cm⁻¹ (infrared reflectivity oscillator fit).", "Measured on CsCl (CsCl type, Pm-3m): zone-centre LO phonon 160 cm⁻¹."], "structure": {"cell": {"a": 6.923}, "sites": [["Cs", "4a", 0, 0, 0], ["Cl", "4b", 0.5, 0.5, 0.5]], "relaxed_in": "r²SCAN+rVV10", "starting_structure": "a calculated one from the Materials Project"}, "ground_state": {"method": "r²SCAN+rVV10", "program": "dft", "energy_above_hull_meV_per_atom": 39, "magnetic_order": "none"}, "notes_on_the_results": {"notes": ["The zone's boundary is listed only where a wave doubles the cell. The softest mode there has 78% of its kinetic energy on Cs and 22% on Cl, and moves the atoms mostly across the wavevector.", "The remaining notes are on the crystal's structure and ground state.", "The crystal lies 39 meV per atom above another structure of this formula, a measured one (COD 9008789) in space group Pm-3m."]}, "run_times": {"this_property": ["r²SCAN+rVV10 single point, 17 runs: from 6 s (2 atoms, 128 k-points) to 25 s (16 atoms, 16 k-points) on 4 vCPUs (AMD EPYC), summing to 4.4 min.", "r²SCAN DFPT permittivity and Born charges with their ground state (2 atoms, 5×5×5 k-mesh, further k-points of its own for the field's response): 8 s on 4 vCPUs (AMD EPYC).", "phonopy, phonon spectrum and thermal properties from given force constants (2 atoms): 2 s on 4 vCPUs (AMD EPYC).", "phonopy, phonon density of states from given force constants (2 atoms): 3 s on 4 vCPUs (AMD EPYC).", "phonopy, phonon dispersion from given force constants (2 atoms): 2 s on 4 vCPUs (AMD EPYC).", "Together these used 19 vCPU-minutes."]}}